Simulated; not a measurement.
{"kind": "the pinning of a ferroelectric domain wall by a point defect", "material": "ZnO", "phase": "wurtzite (P6₃mc), whose non-polar parent has flat hexagonal layers. That phase is assumed, and needn't be the stable one, nor switch in practice", "condition": "on its own relaxed lattice", "wall": "180° wall on (21-30), an IDB* with a kink every 2½ cells, whose step moves those kinks", "defect": "a vacancy of Zn, with a charge of −2", "site": "at (0.333, 0.667, 0) of the non-polar parent's cell", "method": "Plane-wave PAW DFT at 0 K, with no applied field and no zero-point energy, in our DFT code, whose builds are named with the runs below. The main method is r²SCAN+rVV10, on whose forces the structures were relaxed. The periodic cell has 216 sites and two walls, and is 29 Å long. Its vectors are held at the clean cell's, midway through a step. The defect repeats every 8.5 Å along the wall, one to 89 Å², and every energy is for that area. A uniform background balances its charge, with no correction. Its images make a charged sheet, whose field can attract a wall that is more polarisable than a domain. One wall was put at 8 places, 1.1 Å apart. At each, the defect began on its own site, wherever the switching had carried that, and its diffusion wasn't searched. Deep in a domain the defect lies 8.8 Å or more from either wall. Each time DFT relaxed it, the learned potential PET-MAD then relaxed 11 shaken copies, and DFT tried the lowest other forms that it found, and those from the wall's other places, if any. A wall's stated distance leaves out any slide or lean of under a fifth of a step. At its lowest place, the host's moves and any empty site count from a clean cell whose wall lies only about there, which can shift them by 0.1 Å or more. A climbing elastic band joins each place to the next. It began on the clean wall's path, and on another too where PET-MAD found a lower one from other orders of the moving rows. The values in r²SCAN, PBEsol, LDA and HSE06 are single points on the main method's structures, stretched to each one's own lattice, which tend to agree better than separate relaxations would. Our DFT code's energies are on a shifted 2×2×1 k-mesh, at a cutoff of 540 eV (510 in HSE06). Its search for lower electronic states was on for each of those points, which were closed shells, without spin.", "numerical_checks": "For 55 cases in AlN, GaN and ZnO, a cell of 1.5 or 2 times the area, with longer columns, changed 54 bindings by 0.012 eV on average (7% of their mean size, and 0.15 eV at most, though some under 0.04 eV rose by half or more), and one by 0.22 eV, or 46% (GaN's N vacancy with a charge of +3, which took another form in the wider cell). But the barrier through the defect, less the clean wall's, fell in 46 of the 47 that have one, on average by about 100% of its mean size, and in nine enough to change its sign. For three defects in PbTiO₃, at 2.25 times the area, those two changes were 27% and 87%. For six at HfO₂'s Pbca wall, at twice the area, they were 7% and 104%, and for a charged vacancy the second changed sign. At another of HfO₂'s (010) walls three bindings fell by 8 to 38%, most for a charged vacancy that had held the wall partway through a step. So barriers, and such bindings, hold only for the cell that is named. Other walls of fluorites, and the niobates, hadn't been compared so. In 16 cases VASP's bindings on the same structures differed by 4% on average. Three times as many shaken copies changed none of 15 defects in AlN, HfO₂ and PbTiO₃ by over 1 meV, but shakes can miss a lower form altogether. Only fluorites can have had such starts, and the method says if they did. ", "series": ["The 180° wall on (21-30), an IDB* with a kink every 2½ cells, whose step moves those kinks, in ZnO, on its own relaxed lattice, with a defect at (0.333, 0.667, 0) of the non-polar parent's cell, in a supercell of 216 sites, changing the defect"], "lab_check": "No measured barrier or binding energy was found, nor any directly measured wall energy, so those are unchecked. The main method met five of six marks on walls' structure and gap, which were set beforehand. At GaN's (10-10) wall one domain's Ga layers lie 7.5 pm along c from the other's N layers, against a measured 8 ± 1 (7% less), and the wall expands by 4.7 pm, against 0 ± 4, which is the miss (1.7% of the planes' spacing; Labat et al., doi:10.1021/acsnano.5b03857). That plane is lower than (11-20), as is seen. The gap there is unchanged within 0.4%, where luminescence suggests a fall of 0.55% (arXiv:1607.04036). That met its mark only barely, so small changes of a gap shouldn't be trusted. In GaN with 31% Sc, the steps between facing columns are 2% larger for the metals, and 15% smaller for N, than those imaged in a film that its authors modelled at that share (arXiv:2312.08645).", "frame": "The wall lies in the xy plane, with the domain A above it and B below, and a step moves it upwards, so that B grows. From the non-polar parent, A's cations are shifted against its anions towards +x, and B's towards −x, and at a 90° wall both towards +z as well. A row is a line of atoms along x.", "meanings": "The binding energy is how far the lowest of the wall's places lies below the defect deep in the domain that it prefers. It's about zero or negative for a defect that repels the wall. The highest climb is the largest rise from any place to a later one as the wall passes, where steps beyond those calculated are taken to have the clean barrier.", "binding_energy_eV": {"r²SCAN+rVV10": 0.369, "r²SCAN": 0.347, "PBEsol": 0.34, "LDA": 0.365, "HSE06": 0.328}, "energy_deep_in_B_less_that_deep_in_A_eV": {"r²SCAN+rVV10": 0.0, "r²SCAN": 0.0, "PBEsol": 0.0, "LDA": 0.0, "HSE06": -0.001}, "clean_wall's_barrier_eV": {"r²SCAN+rVV10": 0.491, "r²SCAN": 0.486, "PBEsol": 0.482, "LDA": 0.524, "HSE06": 0.486}, "barrier_of_the_step_through_the_defect_upwards_and_downwards_eV": {"r²SCAN+rVV10": [0.13, 0.128], "r²SCAN": [0.152, 0.152], "PBEsol": [0.166, 0.167], "LDA": [0.159, 0.158], "HSE06": [0.177, 0.181]}, "highest_climb_to_pass_the_defect_upwards_and_downwards_eV": {"r²SCAN+rVV10": [0.992, 0.86], "r²SCAN": [0.971, 0.833], "PBEsol": [0.947, 0.822], "LDA": [1.024, 0.889], "HSE06": [0.967, 0.814]}, "agreement": "The methods agree on the sign of the defect's binding energy to the wall, and span 11% of the largest value. The methods agree on the sign of the barrier of the step through the defect, as the mean of its two directions, less the clean wall's, and span 16% of the largest value. The methods agree on the sign of the highest climb to pass the defect, in the harder direction, less the clean wall's barrier, and span 7% of the largest value.", "as_the_wall_passes": {"states": ["defect deep in A", "wall 3.5 Å below the defect", "top of band 1", "wall 2.5 Å below the defect", "top of band 2", "wall 1.4 Å below the defect", "top of band 3", "wall 0.3 Å below the defect", "top of band 4", "wall 0.7 Å above the defect", "top of band 5", "wall 1.8 Å above the defect", "top of band 6", "wall 2.8 Å above the defect", "top of band 7", "wall 3.9 Å above the defect", "defect deep in B"], "energies_eV": {"r²SCAN+rVV10": [0.0, -0.006, 0.489, 0.118, 0.227, -0.369, 0.107, -0.273, -0.142, -0.271, 0.296, 0.207, 0.623, 0.13, 0.515, 0.02, 0.0], "r²SCAN": [0.0, -0.012, 0.478, 0.122, 0.253, -0.347, 0.125, -0.242, -0.09, -0.242, 0.325, 0.216, 0.625, 0.136, 0.507, 0.017, 0.0], "PBEsol": [0.0, -0.013, 0.466, 0.109, 0.258, -0.34, 0.128, -0.235, -0.07, -0.236, 0.326, 0.2, 0.607, 0.123, 0.493, 0.013, 0.0], "LDA": [0.0, -0.011, 0.512, 0.121, 0.26, -0.365, 0.142, -0.258, -0.1, -0.258, 0.332, 0.216, 0.66, 0.135, 0.54, 0.017, 0.0], "HSE06": [0.0, -0.02, 0.473, 0.132, 0.289, -0.328, 0.146, -0.211, -0.034, -0.215, 0.365, 0.233, 0.639, 0.149, 0.511, 0.014, -0.001]}}, "in_r²SCAN+rVV10": {"clean_wall_energy_mJ_per_m2": 209, "single_domain": {"lattice_Å": {"a": 3.226, "c": 5.195}, "change_of_polarisation_as_the_wall_passes_by_Berry_phases_µC_per_cm2": 170.3}, "deep_in_A": {"a vacancy of Zn": {"distances_of_the_nearest_counter_ions_from_the_empty_site_Å": [2.11, 2.12, 2.23, 2.26, 3.43]}, "furthest_move_of_a_host_atom": "O, by 0.29 Å"}, "deep_in_B": {"a vacancy of Zn": {"distances_of_the_nearest_counter_ions_from_the_empty_site_Å": [2.11, 2.12, 2.24, 2.25, 3.43]}, "furthest_move_of_a_host_atom": "O, by 0.29 Å"}, "at_the_lowest_of_the_wall's_places": {"a vacancy of Zn": {"distances_of_the_nearest_counter_ions_from_the_empty_site_Å": [1.99, 2.13, 2.14, 2.69, 3.35]}, "furthest_move_of_a_host_atom": "O, by 0.67 Å"}}, "from_the_last_filled_level_to_the_first_empty_one_on_the_k-mesh_deep_in_A_deep_in_B_and_at_the_lowest_place_eV": {"about": "The charged sheet bends the bands across this cell, which can narrow these by 1 eV or more, and in a squat cell its images can widen them. So they're neither the crystal's gap nor a lone defect's level.", "r²SCAN+rVV10": [1.09, 1.09, 1.04], "HSE06": [2.09, 2.09, 2.04], "with_the_walls_and_no_defect": {"r²SCAN+rVV10": 2.1, "HSE06": 3.34}}, "structure_in_r²SCAN+rVV10": {"about": "The atoms within 3.9 Å of the defect at the lowest of the wall's places, in Å from it.", "atoms": ["O -0.632 1.854 0.330", "O -0.004 -0.666 -2.019", "O -0.645 -1.379 1.498", "Zn 1.868 -0.604 -1.763", "O 2.685 -0.070 -0.137", "Zn -2.527 1.721 0.296", "Zn -2.520 -1.201 1.307", "Zn 0.026 2.353 2.021", "Zn -0.029 2.949 -1.064", "Zn 0.031 -0.638 3.075", "Zn 2.600 1.796 0.290", "Zn 2.594 -1.261 1.358", "Zn 0.006 -3.074 0.989", "Zn -0.596 -2.422 -2.204", "O -3.351 -0.013 0.032", "Zn -0.650 0.593 -3.236", "Zn -3.198 -0.625 -1.800", "O 2.014 2.400 2.077", "O -0.562 1.186 3.525", "O 2.016 -0.630 3.143", "O 2.016 3.022 -1.104", "O 1.995 -3.093 1.023", "O -0.048 2.423 -2.982", "O -0.554 -3.727 -0.766"]}, "run_times": ["r²SCAN+rVV10 relaxation of the unit cell in our DFT code, with starts or steps proposed by the learned potential PET-MAD, and its Berry phases (4 atoms): 22 s on 8 vCPUs (AMD EPYC).", "r²SCAN+rVV10 relaxations and elastic bands of a clean wall in our DFT code, with starts or steps proposed by the learned potential PET-MAD (108 atoms): 1,025 s on 8 vCPUs (AMD EPYC).", "r²SCAN+rVV10 single points in our DFT code, with a search for lower electronic states (108 atoms): 145 s on 8 vCPUs (AMD EPYC).", "r²SCAN+rVV10 relaxations and elastic bands of the clean wall in the defect's cell, in our DFT code, with starts or steps proposed by the learned potential PET-MAD (216 atoms): 2,469 s on 32 vCPUs (AMD EPYC).", "r²SCAN+rVV10 relaxations of the defect with the wall at one place, in our DFT code, with starts or steps proposed by the learned potential PET-MAD, 10 runs (215 atoms): 252 to 912 s each on 16 vCPUs (AMD EPYC, Intel Xeon).", "r²SCAN+rVV10 relaxations in our DFT code, where the defect's forms at the wall's places differed, from each other's (215 atoms): 2,641 s on 16 vCPUs (AMD EPYC).", "r²SCAN+rVV10 elastic bands of one step of the wall, in our DFT code, with starts or steps proposed by the learned potential PET-MAD, 7 runs (215 atoms): 1,352 to 7,895 s each on 16 vCPUs (AMD EPYC, Intel Xeon).", "r²SCAN+rVV10 single points in our DFT code, with a search for lower electronic states, 2 runs (215 to 216 atoms): 410 to 3,516 s each on 16 vCPUs (AMD EPYC, Intel Xeon).", "r²SCAN relaxation of the unit cell in our DFT code, with starts or steps proposed by the learned potential PET-MAD, and its Berry phases (4 atoms): 23 s on 8 vCPUs (AMD EPYC).", "r²SCAN single points in our DFT code, with a search for lower electronic states, 2 runs (215 to 216 atoms): 437 to 982 s each on 16 vCPUs (AMD EPYC).", "PBEsol relaxation of the unit cell in our DFT code, with starts or steps proposed by the learned potential PET-MAD, and its Berry phases (4 atoms): 19 s on 8 vCPUs (AMD EPYC).", "PBEsol single points in our DFT code, with a search for lower electronic states, 2 runs (215 to 216 atoms): 432 to 2,026 s each on 16 vCPUs (Intel Xeon).", "LDA relaxation of the unit cell in our DFT code, with starts or steps proposed by the learned potential PET-MAD, and its Berry phases (4 atoms): 22 s on 8 vCPUs (AMD EPYC).", "LDA single points in our DFT code, with a search for lower electronic states, 2 runs (215 to 216 atoms): 385 to 2,760 s each on 16 vCPUs (AMD EPYC, Intel Xeon).", "HSE06 relaxation of the unit cell in our DFT code, with starts or steps proposed by the learned potential PET-MAD (4 atoms): 25 s on 8 vCPUs (AMD EPYC).", "HSE06 single points in our DFT code, with a search for lower electronic states (216 atoms): 5,694 s on 32 vCPUs (AMD EPYC).", "HSE06 single points in our DFT code, with a search for lower electronic states (215 atoms): 391 s on one H100."]}